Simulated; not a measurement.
{"formula": "ZrBr3", "space_group": "P6_3/mcm", "property": "orbital make-up of the electronic states", "method": {"name": "r²SCAN+rVV10, with Löwdin's projections of the states", "program": "our DFT code", "known_error": "In our tests on 61 crystals, our DFT code and VASP agreed within 0.05 eV on a centre and 1 point on a share nine times in ten, but another choice of orbitals often changes a share by 10 to 60% of itself, and typically moves a centre by 0.1 eV, or by 0.3 for an early metal's d and 0.7 for a metal's p."}, "notes": ["Our DFT code projects the states on free atoms' orbitals, made orthogonal by Löwdin's method, and our own script averages over energy, so counts and shares are approximate.", "The remaining notes are on the crystal's structure and ground state.", "r²SCAN+rVV10 can choose the wrong magnetic order, or give one to a crystal that really has none."], "caution": "The crystal's structure or ground state is in some doubt; see the notes after the results.", "structure": {"cell": {"a": 6.748, "c": 6.211}, "sites": [["Zr", "2b", 0, 0, 0], ["Br", "6g", 0.3267, 0, 0.25]], "relaxed_in": "r²SCAN+rVV10", "starting_structure": "a calculated one from the Materials Project"}, "values": {"filled_shells": null, "shares_of_the_band_edges_percent": null}, "ground_state": {"method": "r²SCAN+rVV10", "program": "our DFT code", "energy_above_hull_meV_per_atom": 0, "magnetic_order": "antiferromagnetic"}, "notes_on_the_results": {"notes": ["A run for this analysis departs from the ground state's: a moment differs by 0.17 μB and the bands overlap by at least 0.08 eV where they had a gap of 0.15, though this report still divides filled states from empty ones at the valence-band top. So one of the two isn't converged, or they are in different states. For that reason its figures, which follow, don't count as the crystal's values. Filled states per atom, of the shells that this analysis covers, with their centre, and in brackets their mean energies around the 10% and the 90% mark: Zr 4d, 2.6 electrons at −4.30 eV (−6.35 to −0.81); Br 4p, 5.3 electrons at −5.08 eV (−6.38 to −3.88). Energies are from the valence-band top, and states are counted down to −17 eV. A shell may have gaps between its marks, and a little weight in a distant band can pull either one far out.", "A run for this analysis departs from the ground state's: a moment differs by 0.17 μB and the bands overlap by at least 0.08 eV where they had a gap of 0.15, though this report still divides filled states from empty ones at the valence-band top. So one of the two isn't converged, or they are in different states. For that reason its figures, which follow, don't count as the crystal's values. States within 0.3 eV of the valence-band top: 74% Zr 4d, 20% Br 4p and 6% in other orbitals. The highest filled state itself is 80% Zr 4d, 17% Br 4p and 3% in other orbitals. States within 0.3 eV of the conduction-band bottom: 78% Zr 4d, 18% Br 4p and 4% in other orbitals. The lowest empty state itself is 74% Zr 4d, 20% Br 4p and 6% in other orbitals. The analysis covers only Zr 4d and Br 4p, so any other shell, such as the s of Zr, counts among the other orbitals, however large its part.", "The remaining notes are on the crystal's structure and ground state.", "In r²SCAN+rVV10, a gap as narrow as this crystal's is often half the real one, or less."]}, "run_times": {"this_property": ["Our DFT code, r²SCAN+rVV10 single point with density of states, 4 runs (16 atoms, 405-point k-mesh for the density of states, spin-polarised): from 39 s (75 k-points) to 58 s (168 k-points) on 16 vCPUs (AMD EPYC), summing to 3.2 min."]}}